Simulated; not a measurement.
{"formula": "WMo3Te2S6", "space_group": "P-6m2", "property": "plasma frequency and Fermi velocity", "method": {"name": "r²SCAN+rVV10", "program": "Our DFT code and BoltzTraP2 26.3.1", "known_error": "In our tests on 28 metals, its plasma frequencies missed the measured ones by 13% in the median and were mostly too high, most of all in the magnets Fe and FeSn, at 1.7 and 2.6 times the measured."}, "notes": ["BoltzTraP2 interpolated the bands from 240 irreducible k-points. The sums over the Fermi surface are at 300 K, without spin–orbit coupling. The plasma frequency is Drude's, unscreened. All electrons are taken to have one mean free path λ, which isn't calculated. Correlations that make electrons heavier are left out."], "caution": "Some of these results are doubtful; see the notes after them.", "structure": {"cell": {"a": 3.254, "c": 25.834}, "sites": [["W", "1a", 0, 0, 0], ["Mo", "1b", 0, 0, 0.5], ["Mo", "2h", "1/3", "2/3", 0.2387], ["Te", "2h", "1/3", "2/3", 0.4259], ["S", "2g", 0, 0, 0.1795], ["S", "2g", 0, 0, 0.2979], ["S", "2h", "1/3", "2/3", 0.0594]], "relaxed_in": "r²SCAN+rVV10", "starting_structure": "a calculated one from the Alexandria database"}, "values": {"plasma_frequency_eV": 0.53, "rms_fermi_velocity_1e5_m_per_s": 1.8, "resistivity_times_mean_free_path_1e-16_ohm_m2": 348, "lowest_plasma_frequency_eV": 0.0, "highest_plasma_frequency_eV": 0.65, "resistivity_times_mean_free_path_along_best_axis_1e-16_ohm_m2": 232, "resistivity_times_mean_free_path_along_worst_axis_1e-16_ohm_m2": null}, "ground_state": {"method": "r²SCAN+rVV10", "program": "our DFT code", "energy_above_hull_meV_per_atom": 63, "magnetic_order": "none"}, "repeats": [{"of": "a sum over the Fermi surface", "report": ["Where the record gives no value, any figure that this repeat has for it isn't a value either.", "Fermi surface at 300 K, on the structure that our DFT code relaxed, by BoltzTraP2 on VASP's bands in r²SCAN+rVV10 without spin–orbit coupling.", "The plasma frequency is 0.62 eV in the ab plane and 0.00 along c, with a root mean square of 0.51. The root-mean-square velocity is 1.77 × 10⁵ m/s. On its own k-mesh and at 300 K, this sum has 0.061 states per eV and atom at the Fermi level.", "With one mean free path for all electrons, the resistivity times that path is 253 × 10⁻¹⁶ Ω m² in the ab plane and over 100000 along c, with a harmonic mean of 380. In a table or target, no product counts as more than 999. A larger product is only rough, and the k-mesh's noise can make it far too low.", "Each run chooses its own uniform k-mesh, which here has 3,136 points, so part of any difference from another run may be the mesh's.", "A plasma frequency under 0.2 eV may be mostly the k-mesh's noise."], "run_times": {"this_calculation": ["BoltzTraP2, band interpolation and Boltzmann transport, 3 runs (12 atoms, 4 bands): from 3 s (48 irreducible k-points) to 4 s (240 irreducible k-points) on 4 vCPUs (AMD EPYC), summing to 10 s."]}}], "notes_on_the_results": {"notes": ["The plasma frequency is 0.65 eV in the ab plane and 0.00 along c, with a root mean square of 0.53. On their own k-mesh, these sums have 0.066 states per eV and atom at the Fermi level.", "The resistivity times λ is 232 × 10⁻¹⁶ Ω m² in the ab plane and over 100000 along c, with a harmonic mean of 348. A product of over 999 isn't given as a value, since it is only rough, and the k-mesh's noise can make it far too low.", "A plasma frequency under 0.2 eV may be mostly the k-mesh's noise.", "In this method it has few carriers, whose number rests on a slight overlap of the bands, so these figures are only rough.", "The remaining notes are on the crystal's structure and ground state.", "The ground state's bands, in r²SCAN+rVV10, touch or overlap only slightly, and that functional can close a real gap."]}, "run_times": {"this_property": ["Our DFT code, r²SCAN+rVV10 single point with band energies, 5 runs (12 atoms, 288 k-points): from 11 s (bands at 48 k-points) to 37 s (bands at 320 k-points) on 16 vCPUs (AMD EPYC), summing to 2.0 min.", "BoltzTraP2, band interpolation and Boltzmann transport, 3 runs (12 atoms, 4 bands): from 3 s (48 irreducible k-points) to 4 s (240 irreducible k-points) on 4 vCPUs (Intel Xeon), summing to 10 s.", "Together these used 33 vCPU-minutes."]}}